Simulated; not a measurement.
{"formula": "Ge", "space_group": "Fd-3m", "property": "point defect", "of": {"defect": "interstitial K"}, "method": {"name": "r²SCAN supercell at one k-point, searched from several starting structures in PBEsol, corrected for its size, and set against HSE06's band edges, with the energies of the states that are stable or nearly so from a larger supercell of 128 atoms", "program": "VASP 6.6.1, with our DFT code for the band edges and the permittivity, and pydefect 0.10.1 for the correction", "known_error": "This sort of defect wasn't checked systematically, but donors' levels deeper than 0.1 eV were 0.4 eV from measured ones on average, and anion vacancies' 0.6 eV; formation energies were 0.5 eV off for Schottky and Frenkel pairs, nearly all in halides, and a like calculation of neutral oxygen vacancies was 0.8 eV off; those tests had no larger supercell. This method failed a later check on impurities in Ge, which was that check's only host with a gap under 1 eV. It missed 7 of 21 measured levels, and we allowed at most a fifth. With each missed one put at a band edge, it was off by 24% of the gap on average, and a guess of mid-gap by 23%. That leaves out 9 more, which it hadn't settled or hadn't been run for."}, "caution": "Some of these results are doubtful; see the notes after them.", "values": {"host_band_gap_eV": 0.77, "stable_charges": [1, 0], "transition_levels": [{"charges": "+1/0", "above_valence_band_eV": 0.76, "below_conduction_band_eV": 0.0, "kind": "shallow donor"}], "formation_energy_with_fermi_level_at_valence_band_top_eV": {"+1": 3.61, "0": 4.37}, "formation_energy_with_fermi_level_in_mid_gap_eV": 3.99, "growth_for_these_energies": {"favours_the_defect": "most", "chemical_potentials_from_elements_at_0_K_eV": {"K": -0.58}, "in_equilibrium_with": ["elemental Ge", "solid KGe from the Materials Project"]}}, "structure": {"origin_choice": 2, "cell": {"a": 5.673}, "sites": [["Ge", "8a", 0.125, 0.125, 0.125]], "relaxed_in": "r²SCAN", "starting_structure": "a measured one from the Crystallography Open Database"}, "ground_state": {"method": "r²SCAN", "program": "our DFT code", "energy_above_hull_meV_per_atom": 0, "magnetic_order": "none"}, "notes_on_the_results": {"notes": ["Charges from +1 to −1 were calculated, in a supercell of 54 atoms whose images lie 12.0 Å apart. There, at one mean-value k-point, away from Γ, VASP relaxed five defect structures with PBEsol, and then, with r²SCAN, the best at each charge that the defect held. A relaxation stops, often at its first step in the second functional, once it is predicted to gain under 4 meV more in the first or 8 meV in the second, and that gain is counted. One that runs out of steps may have up to 50 meV left. The size correction (after Kumagai and Oba) uses a static permittivity of 17.5. Across a direct gap of only 0.37 eV that permittivity may be too large, and so the correction too small.", "Aligned by the mean electrostatic potential, HSE06's valence-band top lies 0.12 eV below r²SCAN's, and its conduction-band bottom 0.24 eV above r²SCAN's, whose gap is 0.41 eV with the supercell's settings. Unless it is said below, a deep level stays put while those edges move, so its depth changes by that edge's shift.", "With r²SCAN, VASP also relaxed the states that are stable or nearly so in a larger supercell, of 128 atoms whose images lie 16.0 Å apart, and corrected them likewise. That changed their energies by −0.12 eV at +1. The results include those changes, while the structures and any other state's energy are the first cell's. Counting from the valence-band top, the first cell alone gave (+1/0) shallow, under 0.01 eV from the conduction-band bottom by a hydrogen-like model. A still larger cell might move the formation energy by up to as much again, either way.", "The level (+1/0) is shallow: no deeper state of its electron was found by a search that began in PBEsol, and a hydrogen-like model with a calculated band mass of 0.048 free-electron masses binds it by under 0.01 eV.", "At a charge of +1, it has 10 Ge at 2.66 to 2.95 Å.", "These energies put the crystal 1 meV per atom above its competing phases of other formulas, which is within the functional's error, so it is taken as level with them, which narrows the chemical potentials' range or fixes them. From its element at 0 K, whatever else that would form, it costs 0.58 eV less.", "Only its likeliest places were calculated, so a lower one may have been missed. With so narrow a gap in r²SCAN the bands are far from parabolic, so the band mass is rough, and so is a shallow level's depth. Only the nearest neighbours are listed, so longer bonds may be left out.", "The functionals r²SCAN, HSE06 and DD-RSH-CAM agree that this defect can turn positive (a donor level), and that it is stable at a charge of +1 and 0. A level counts here however deep it is, and needn't dope the crystal. The one level that can be compared is (+1/0): r²SCAN, HSE06 and DD-RSH-CAM make it shallow by the same hydrogen-like model, and differ by 1% of the gap. These results aren't independent: each hybrid starts from r²SCAN's structures and spins and tries no other charge, and r²SCAN takes HSE06's band edges.", "Across a series of dopants between the atoms in this crystal, r²SCAN, HSE06 and DD-RSH-CAM mostly agree on the trend of the levels that all three give as values. Among 8 dopants, 22 pairs of those levels have the same charges and lie at least 5% of the gap apart in some functional, and all three put 20 of these pairs in the same order. That leaves out any level that one of them doesn't settle, on which they may agree less. On whether a dopant can turn positive, negative, both or neither anywhere in the gap, they agree for 12 of the 14 whose stable charges all three give.", "The remaining notes are on the crystal's structure and ground state.", "In r²SCAN, a gap as narrow as this crystal's is often half the real one, or less."]}, "run_times": {"this_property": ["Our DFT code, r²SCAN single point (2 atoms, 6×6×6 k-mesh): 4 s on 4 vCPUs (Intel Xeon).", "Our DFT code, HSE06 single point with band energies (2 atoms, 7×7×7 k-mesh, bands at 3 k-points): 10 s on 16 vCPUs (AMD EPYC).", "Our DFT code, r²SCAN single point with band energies (2 atoms, 7×7×7 k-mesh, bands at 4 k-points): 5 s on 4 vCPUs (Intel Xeon).", "Our DFT code, r²SCAN DFPT Γ-point phonons, permittivity and Born charges with their ground state (2 atoms, 9×9×9 k-mesh, further k-points of its own for the field's response): 20 s on 4 vCPUs (Intel Xeon).", "pydefect, finite-size charge corrections, 6 runs: 2 to 3 s each on 4 vCPUs, summing to 13 s.", "Its runs, timed or not, include those on the perfect crystal, and any on an element, but not those behind its hull of competing phases."]}}